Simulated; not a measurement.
{"material": "amorphous SiO₂/largely crystalline HfO₂ with an oxide layer of 75% P and 25% Ba", "family": "dipole layers between amorphous silica and largely crystalline hafnia", "design": {"dopant": "P", "codopant": "Ba", "share": 25}, "added_cations_1e14_per_cm2": {"Ba": 1.81, "P": 5.44}, "method": "Learned potentials made this structure. NEP89 quenched the two films, and PET-MAD relaxed them, and then, with every mass set to 25 u, melted the middle of the stack at 5000 K, held it at 3200 K for 4.5 ps, cooled it to 1400 K in 9 ps and then to 100 K, and relaxed it. r²SCAN at 500 eV (PAW, Γ point, dipole correction) then relaxed it for up to 12 steps, towards 0.12 eV/Å. Atoms tagged 0 stayed where the potentials put them, and those tagged 2 moved as one body. The undoped stacks' and crystalline oxides' values were calculated beforehand in the DFT code, with the same PAW files. A threshold shift is the vacuum step of a blank, which is the same stack with a layer of HfO₂, less this stack's. In trials with P alone, no chain of bonds joined the silica to the hafnia in 3 of 16 cells. The shift of such a cell is that of two separate faces with the oxide between them, and not of a bonded gate stack.", "check_against_measurements": "This method missed its check: for six elements, differences between mean shifts were 0.32 V off, where 0.25 was allowed and predicting no change gives 0.44. That supports a large change's direction, and not its size. The other quantities are unchecked. No measured shift was compared for Ba. No measured shift was compared for P.", "limits": "There is no silicon channel, gate metal or fixed charge, and the layer was put at the interface by hand. The potentials have no explicit long-range electrostatics. PET-MAD's energies favour large dipoles more than r²SCAN's do, so it probably exaggerates differences between layers. The slab's free faces can set its gap. The melt's height is fixed by an assumed volume for each oxide, which the added thickness mostly repeats.", "note": "This is one small glass. Its step scatters from glass to glass by 0.6 to 1.2 V, depending on the layer, so only the mean of many is a prediction. A state's shares are as the DFT code divides it among the atoms, and another division would give other shares.", "zero_of_the_shifts": "The blank only adds HfO₂ to HfO₂, which should shift nothing, yet its vacuum step lies 0.26 ± 0.05 V from that of the stack with no layer, for an unknown cause. So the zero of these shifts is unsure by about that much, and those from the blank were mostly more negative than the measured ones.", "threshold_shift_of_all_cells_V": {"mean": -0.817, "standard_error": 0.097, "cells": 127, "mean_from_the_stack_with_no_layer": -0.553}, "r2SCAN": {"vacuum_step_hafnia_less_silica_eV": 1.005, "slab_gap_eV": 3.278, "highest_filled_state_shares": {"O": 0.96, "Si": 0.0, "Hf": 0.04, "P": 0.0, "Ba": 0.0}, "lowest_empty_state_shares": {"O": 0.72, "Si": 0.27, "Hf": 0.0, "P": 0.0, "Ba": 0.01}, "threshold_shift_V": -2.401, "largest_force_left_eV_per_angstrom": 0.102, "dopants": {"Ba": {"effective_coordination_number": 5.05, "oxygen_bond_angstrom": 2.705, "share_of_its_oxygens_on_Si": 0.0, "share_of_its_oxygens_on_Hf": 0.22}, "P": {"effective_coordination_number": 3.86, "oxygen_bond_angstrom": 1.535, "share_of_its_oxygens_on_Si": 0.0, "share_of_its_oxygens_on_Hf": 0.57}}, "Si_O_Si_bridges": 48, "oxygens_on_one_Si": 0, "O_O_bonds": 0}, "structure_from_the_learned_potentials": {"cell_angstrom": [10.5, 10.5, 30.0], "elements": "O O Si O Si O O O O O Si Si O O O O O O O Si O O Si O O O O O Si O O O O Si O Si O Si O O Si O O O Si O O O Si O Si Si Si Si Si O O O O O O O O O Si Si Si Si O Si O Si O O O Hf O O O O O O O Hf Hf O O O O O Hf Hf O O O O O O Hf Hf O O Hf O Hf O O Hf Hf O Hf Hf O O Hf O Hf O O Hf O O O O O O Hf O Hf O O Hf O O O Hf O Hf Hf O O Hf Hf O O O P O O O Ba O O P Ba O O P O O P P O O O O O O P", "tags": "1110110010000111110001001100101010111010100110110100000000110000011111112122121211122221112122111121111112211221122212222121222211221112112221121111111111111111111111111", "positions_angstrom": [[2.264, 3.47, 11.662], [10.236, 4.719, 9.404], [2.069, 0.604, 9.342], [2.556, 7.418, 8.573], [1.374, 2.126, 11.687], [7.831, 1.664, 12.813], [2.048, 0.667, 7.746], [3.734, 3.728, 5.812], [1.599, 9.572, 9.734], [0.396, 8.59, 7.528], [4.088, 7.032, 8.223], [5.14, 9.681, 6.694], [4.251, 5.845, 7.135], [2.376, 0.985, 12.312], [4.124, 9.652, 11.626], [8.47, 4.015, 12.128], [0.17, 7.419, 9.825], [0.823, 5.696, 11.544], [7.866, 5.01, 7.423], [4.957, 4.532, 6.497], [5.914, 10.472, 7.895], [8.308, 10.437, 9.087], [1.022, 4.642, 8.386], [4.654, 8.32, 7.433], [6.658, 1.359, 10.431], [6.249, 8.922, 10.005], [7.579, 8.41, 7.724], [7.849, 2.363, 8.163], [9.002, 2.507, 12.047], [9.134, 9.117, 5.652], [0.033, 2.404, 12.53], [1.551, 3.405, 7.474], [7.237, 4.217, 9.786], [1.189, 8.236, 8.876], [6.603, 9.954, 12.363], [10.152, 6.008, 10.431], [5.366, 7.543, 12.056], [7.139, 3.821, 8.243], [3.471, 5.784, 11.653], [9.204, 5.132, 5.28], [2.202, 4.954, 11.076], [6.347, 9.361, 5.618], [3.873, 10.435, 6.02], [2.253, 4.923, 9.439], [5.625, 9.019, 11.489], [7.524, 7.031, 5.537], [6.092, 5.246, 11.694], [1.099, 1.632, 10.143], [2.306, 0.413, 6.162], [3.543, 0.971, 9.96], [7.704, 5.474, 5.875], [7.001, 9.549, 8.718], [0.225, 5.644, 5.668], [2.143, 3.384, 5.932], [7.676, 8.526, 6.098], [5.615, 3.677, 7.714], [6.231, 4.824, 5.468], [2.024, 1.841, 5.429], [4.876, 6.582, 9.581], [9.102, 2.037, 10.503], [0.423, 7.21, 5.212], [0.58, 5.734, 7.262], [1.295, 9.807, 5.497], [1.266, 4.502, 5.103], [0.193, 8.676, 5.937], [4.943, 6.252, 11.163], [7.603, 4.954, 11.166], [8.001, 1.466, 9.502], [8.613, 6.208, 10.875], [6.558, 1.053, 12.034], [5.018, 1.541, 12.291], [3.805, 0.751, 11.56], [9.177, 6.865, 23.062], [8.564, 5.456, 18.829], [7.427, 9.618, 24.836], [5.68, 8.329, 24.456], [3.772, 0.222, 21.274], [2.182, 4.346, 22.872], [0.166, 0.189, 14.026], [3.931, 1.935, 24.894], [5.098, 2.251, 20.586], [7.418, 5.466, 21.344], [4.922, 3.832, 18.702], [9.184, 3.087, 24.46], [0.429, 0.501, 23.361], [5.685, 4.337, 22.875], [0.433, 1.936, 24.889], [7.397, 9.898, 17.156], [0.333, 0.505, 21.245], [2.319, 3.03, 19.637], [9.178, 8.33, 24.454], [9.136, 1.464, 20.526], [3.925, 9.62, 24.83], [7.429, 7.178, 24.882], [0.813, 6.169, 16.835], [10.337, 3.097, 20.09], [4.037, 5.19, 21.133], [0.634, 1.396, 16.305], [7.429, 5.746, 23.356], [3.996, 2.071, 18.878], [7.526, 0.449, 21.214], [2.368, 8.526, 17.069], [5.668, 0.021, 20.668], [7.769, 3.087, 20.501], [2.017, 10.099, 20.639], [3.926, 7.18, 24.882], [3.929, 4.375, 24.828], [2.162, 4.64, 20.711], [0.78, 2.078, 18.318], [0.425, 9.621, 24.826], [3.928, 5.749, 23.356], [4.33, 5.72, 18.266], [5.69, 8.802, 19.828], [7.433, 1.933, 24.897], [3.93, 0.501, 23.368], [0.431, 4.376, 24.823], [1.367, 7.48, 18.405], [5.683, 9.588, 22.877], [2.18, 6.868, 23.058], [5.684, 3.084, 24.462], [2.182, 1.616, 23.074], [10.479, 9.501, 16.194], [5.679, 6.862, 23.066], [2.113, 8.306, 20.021], [2.177, 9.592, 22.872], [9.182, 4.341, 22.872], [2.182, 3.087, 24.458], [5.682, 1.612, 23.08], [5.736, 9.113, 17.869], [6.114, 5.879, 19.366], [9.18, 1.616, 23.076], [7.431, 0.499, 23.369], [0.421, 5.574, 21.165], [10.095, 8.171, 18.694], [4.83, 7.363, 17.349], [2.178, 8.332, 24.451], [2.447, 5.809, 19.024], [5.891, 4.119, 20.709], [0.428, 5.751, 23.35], [7.434, 4.374, 24.83], [9.173, 9.591, 22.875], [9.112, 4.674, 20.648], [8.934, 8.728, 17.21], [0.43, 7.18, 24.878], [2.927, 2.7, 17.022], [3.366, 8.082, 14.755], [3.163, 9.079, 15.881], [8.742, 7.273, 15.844], [0.11, 3.828, 17.393], [10.277, 7.031, 13.861], [5.508, 6.136, 14.831], [2.206, 10.208, 15.258], [7.917, 6.016, 13.883], [0.425, 4.82, 16.307], [1.441, 8.637, 12.935], [4.411, 9.794, 16.345], [7.413, 7.564, 18.13], [0.64, 0.156, 15.441], [3.646, 5.051, 16.485], [2.205, 0.673, 18.905], [9.148, 6.416, 14.631], [3.09, 3.729, 15.881], [9.732, 5.0, 15.307], [1.586, 4.19, 15.421], [5.222, 0.5, 18.682], [9.707, 0.942, 18.736], [6.714, 5.378, 17.04], [3.852, 3.374, 14.671], [7.25, 6.038, 18.287]]}, "structure_after_r2SCAN": {"cell_angstrom": [10.5, 10.5, 30.0], "elements": "O O Si O Si O O O O O Si Si O O O O O O O Si O O Si O O O O O Si O O O O Si O Si O Si O O Si O O O Si O O O Si O Si Si Si Si Si O O O O O O O O O Si Si Si Si O Si O Si O O O Hf O O O O O O O Hf Hf O O O O O Hf Hf O O O O O O Hf Hf O O Hf O Hf O O Hf Hf O Hf Hf O O Hf O Hf O O Hf O O O O O O Hf O Hf O O Hf O O O Hf O Hf Hf O O Hf Hf O O O P O O O Ba O O P Ba O O P O O P P O O O O O O P", "tags": "1110110010000111110001001100101010111010100110110100000000110000011111112122121211122221112122111121111112211221122212222121222211221112112221121111111111111111111111111", "positions_angstrom": [[2.309, 3.469, 11.644], [10.226, 4.705, 9.383], [2.078, 0.598, 9.348], [2.556, 7.418, 8.573], [1.4, 2.135, 11.682], [7.836, 1.671, 12.801], [2.048, 0.667, 7.746], [3.734, 3.728, 5.812], [1.582, 9.575, 9.723], [0.396, 8.59, 7.528], [4.088, 7.032, 8.223], [5.14, 9.681, 6.694], [4.251, 5.845, 7.135], [2.372, 0.971, 12.307], [4.141, 9.622, 11.626], [8.496, 4.009, 12.085], [0.172, 7.393, 9.806], [0.793, 5.655, 11.531], [7.866, 5.01, 7.423], [4.957, 4.532, 6.497], [5.914, 10.472, 7.895], [8.302, 10.443, 9.074], [1.022, 4.642, 8.386], [4.654, 8.32, 7.433], [6.66, 1.365, 10.434], [6.257, 8.914, 9.996], [7.579, 8.41, 7.724], [7.849, 2.363, 8.163], [9.018, 2.502, 12.044], [9.134, 9.117, 5.652], [0.058, 2.435, 12.501], [1.551, 3.405, 7.474], [7.266, 4.215, 9.777], [1.189, 8.236, 8.876], [6.63, 9.947, 12.338], [10.129, 5.99, 10.422], [5.409, 7.517, 12.046], [7.139, 3.821, 8.243], [3.438, 5.83, 11.63], [9.204, 5.132, 5.28], [2.194, 4.957, 11.076], [6.347, 9.361, 5.618], [3.873, 10.435, 6.02], [2.248, 4.921, 9.434], [5.642, 8.998, 11.492], [7.524, 7.031, 5.537], [6.029, 5.173, 11.619], [1.125, 1.652, 10.13], [2.306, 0.413, 6.162], [3.553, 0.936, 9.967], [7.704, 5.474, 5.875], [7.001, 9.549, 8.718], [0.225, 5.644, 5.668], [2.143, 3.384, 5.932], [7.676, 8.526, 6.098], [5.615, 3.677, 7.714], [6.231, 4.824, 5.468], [2.024, 1.841, 5.429], [4.874, 6.589, 9.573], [9.118, 2.007, 10.502], [0.423, 7.21, 5.212], [0.58, 5.734, 7.262], [1.295, 9.807, 5.497], [1.266, 4.502, 5.103], [0.193, 8.676, 5.937], [4.93, 6.247, 11.162], [7.58, 4.957, 11.184], [8.0, 1.469, 9.508], [8.588, 6.21, 10.848], [6.562, 1.05, 12.04], [5.015, 1.513, 12.297], [3.804, 0.711, 11.576], [8.804, 6.934, 23.106], [8.335, 5.519, 18.878], [7.055, 9.687, 24.879], [5.308, 8.398, 24.499], [3.431, 0.267, 21.304], [1.809, 4.414, 22.916], [-0.019, 0.29, 14.015], [3.559, 2.004, 24.938], [4.84, 2.218, 20.57], [7.038, 5.531, 21.387], [4.603, 3.816, 18.726], [8.811, 3.155, 24.504], [0.056, 0.57, 23.405], [5.313, 4.406, 22.919], [0.06, 2.004, 24.933], [7.078, 9.842, 17.157], [-0.01, 0.564, 21.293], [2.029, 3.076, 19.555], [8.806, 8.399, 24.498], [8.823, 1.59, 20.625], [3.552, 9.688, 24.874], [7.056, 7.246, 24.926], [0.426, 6.264, 16.774], [10.145, 3.244, 20.314], [3.64, 5.174, 20.936], [0.366, 1.363, 16.361], [7.056, 5.815, 23.399], [3.692, 2.05, 18.892], [7.189, 0.567, 21.249], [2.041, 8.556, 17.133], [5.352, 0.001, 20.739], [7.476, 3.182, 20.514], [1.669, 10.15, 20.7], [3.554, 7.248, 24.925], [3.557, 4.443, 24.871], [1.642, 4.574, 20.755], [0.476, 2.133, 18.34], [0.052, 9.689, 24.87], [3.555, 5.817, 23.399], [3.86, 5.696, 18.642], [5.56, 8.781, 19.92], [7.061, 2.002, 24.94], [3.557, 0.57, 23.411], [0.058, 4.445, 24.867], [0.972, 7.522, 18.445], [5.31, 9.657, 22.921], [1.807, 6.936, 23.101], [5.311, 3.152, 24.506], [1.81, 1.684, 23.117], [10.142, 9.483, 16.088], [5.306, 6.93, 23.109], [1.765, 8.378, 20.015], [1.804, 9.66, 22.916], [8.809, 4.409, 22.916], [1.81, 3.156, 24.502], [5.31, 1.681, 23.124], [5.439, 9.035, 17.964], [5.877, 5.767, 19.315], [8.807, 1.685, 23.12], [7.058, 0.567, 23.412], [0.035, 5.711, 21.247], [9.706, 8.256, 18.633], [4.42, 7.281, 17.659], [1.806, 8.4, 24.495], [1.849, 5.81, 19.133], [5.577, 4.1, 20.736], [0.056, 5.819, 23.394], [7.061, 4.443, 24.874], [8.801, 9.66, 22.919], [8.762, 4.803, 20.735], [8.575, 8.649, 17.085], [0.057, 7.249, 24.921], [2.685, 2.667, 16.967], [2.972, 7.968, 14.822], [2.856, 9.005, 15.928], [8.368, 7.273, 15.617], [-0.189, 3.887, 17.384], [9.905, 6.931, 13.653], [5.2, 6.024, 15.08], [1.945, 10.176, 15.29], [7.584, 5.856, 13.759], [0.116, 4.877, 16.287], [1.136, 8.604, 13.064], [4.178, 9.621, 16.31], [7.068, 7.456, 17.968], [0.38, 0.16, 15.452], [3.22, 5.119, 16.781], [1.848, 0.709, 18.954], [8.804, 6.332, 14.486], [2.816, 3.853, 15.999], [9.453, 4.988, 15.235], [1.321, 4.252, 15.45], [4.807, 0.377, 18.723], [9.351, 1.154, 18.808], [6.65, 5.185, 16.991], [3.681, 3.712, 14.8], [6.996, 5.93, 18.239]]}, "run_times": ["melt and quench of 2 cells with the learned potential PET-MAD, 64 runs (169 atoms): 2,009 to 7,471 s each on 4 vCPUs (AMD EPYC, Intel Xeon).", "r²SCAN relaxation, 128 runs (169 atoms): 152 to 1,384 s each on 16 vCPUs (AMD EPYC, Intel Xeon).", "HSE06 single point, 4 runs (169 atoms): 619 to 763 s each on 16 vCPUs (AMD EPYC)."]}